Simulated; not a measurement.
{"formula": "Rb2ZnPu3O12", "space_group": "R-3m", "property": "effective masses", "method": {"name": "r²SCAN without spin–orbit coupling or phonons, as the bare bands' conductivity masses, averaged over each edge's carriers at 300 K", "program": "The DFT code and BoltzTraP2 26.3.1"}, "notes": ["A carrier's mass is the harmonic mean over directions.", "The distance to the next band is the least at one k-point, among the states within 0.1 eV of the edge.", "The masses are averaged over magnetic domains.", "The moments are held in their order, which a real crystal may have lost at 300 K. Another order, even of nearly the same energy, can halve or double a heavy mass.", "Values are capped at 50 mₑ. A heavier mass is only rough, and the interpolation's noise can make it far too light.", "In reality an actinide's 5f bands are much changed by spin–orbit coupling and by correlation, which are left out, so the figures for any edge that is made of them are only a rough guide.", "The remaining notes are on the crystal's structure and ground state.", "A partly filled 5f shell has several states in r²SCAN, and a calculation can end in one that is up to 0.1 eV per atom above the lowest, with another gap and another ranking of the magnetic orders.", "r²SCAN puts the filled 5f levels of plutonium too high and the empty ones too low, so the real gap may be much wider than r²SCAN's, as it was by 1.5 to 2 eV in our tests of three dioxides.", "With spin–orbit coupling a gap in r²SCAN is usually too narrow, so it needn't be nearer the real one than the gap without.", "r²SCAN can choose the wrong magnetic order, or give one to a crystal that really has none."], "caution": "Some of these results are doubtful; see the notes after them.", "values": {"electron_mass_mₑ": 27, "electron_masses_by_direction_mₑ": {"in the ab plane": 19, "along c": "over 50"}, "electron_density_of_states_mass_mₑ": 12, "effective_density_of_conduction_states_at_300_K_per_cm3": 9.9e+20, "distance_to_the_next_conduction_band_of_its_spin_eV": 0.0, "hole_mass_mₑ": 15, "hole_masses_by_direction_mₑ": {"in the ab plane": 11, "along c": "over 50"}, "hole_density_of_states_mass_mₑ": 8.2, "effective_density_of_valence_states_at_300_K_per_cm3": 5.9e+20, "distance_to_the_next_valence_band_of_its_spin_eV": 0.46}, "structure": {"cell": {"a": 7.813, "c": 17.289}, "sites": [["Rb", "6c", 0, 0, 0.3751], ["Zn", "3a", 0, 0, 0], ["Pu", "9d", 0.5, 0, 0.5], ["O", "18h", 0.1301, 0.8699, 0.1933], ["O", "18h", 0.128, 0.872, 0.9358]], "relaxed_in": "r²SCAN", "starting_structure": "a calculated one from the Alexandria database"}, "ground_state": {"method": "r²SCAN", "program": "dft", "energy_above_hull_meV_per_atom": 61, "magnetic_order": "antiferromagnetic", "kind_of_order_is_decided_in_this_method": false}, "notes_on_the_results": {"notes": ["Electrons: 18.8 mₑ in the ab plane and 180 along c, with a harmonic mean of 26.7. Their density-of-states mass, with all bands and valleys, is 11.6 mₑ. At the edge's own wavevector, the next band of its spin lies 0.07 eV higher. Among the states within 0.1 eV of the edge, that vertical distance falls to zero.", "Holes: 10.9 mₑ in the ab plane and 57 along c, with a harmonic mean of 14.9. Their density-of-states mass, with all bands and valleys, is 8.20 mₑ. At the edge's own wavevector, the next band of its spin lies 0.55 eV lower. Among the states within 0.1 eV of the edge, that vertical distance falls to about 0.46 eV.", "The gap of these bands, 1.08 eV, is well under HSE06's, 2.65, so their edges may be other states than the real ones, or have other shapes.", "The magnetic cell is twice as large as the crystal's primitive cell. That folds the bands, so the next band can be the same one, brought from another wavevector.", "The remaining notes are on the crystal's structure and ground state.", "The ground state's moments on plutonium are the spins alone, without the orbital moments that spin–orbit coupling brings. The real moments on plutonium, and their order, may be quite different, or they may vanish.", "In its magnetic order, a distortion strains the crystal by up to 1.0% and shifts atoms by up to 0.09 Å, which is averaged out in the structure that is given.", "The ground state's band edges weren't searched for again with spin–orbit coupling, so its gap with that may be too wide."], "on_the_method": {"known_error": "We have no test on magnets or on bands as narrow as its electrons' and holes', whose masses depend strongly on the functional, and whose real carriers often hop as small polarons."}}, "run_times": {"this_property": ["r²SCAN single point with band energies, 6 runs (36 atoms, 75 k-points, spin-polarised): from 3.7 min (bands at 32 k-points) to 16 min (bands at 160 k-points) on 16 vCPUs (Intel Xeon), summing to 65 min.", "BoltzTraP2, band interpolation and Boltzmann transport (36 atoms, 20 bands, 113 irreducible k-points): 4 s on 4 vCPUs (AMD EPYC).", "Together these used 17 vCPU-hours."]}}